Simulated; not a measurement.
{"formula": "NbCrNi6", "space_group": "Pmm2", "property": "relaxed structure and formation energy", "method": {"name": "r²SCAN", "program": "dft", "known_error": "On magnetic metals in our tests, it missed measured formation enthalpies by 0.08 eV per atom and volumes by 2% on average. Its competing phases and elements may have used any of our builds. Put on one zero, their energies agreed within 0.13 meV per atom in nine of ten, but about one magnetic run in fifty ended in another state."}, "notes": ["A learned potential took the relaxation's first steps, and DFT finished it. No distortion of lower symmetry was looked for, except any that an order of spins or orbitals brings, so the crystal may be unstable against one.", "The hull is built from a list of measured and predicted phases of these elements, in the same method. Most of those were relaxed by a learned potential and then loosely by DFT, which in a few left the potential's cell as it was.", "In our tests the cohesive energies of 22 transition metals missed by 0.4 eV per atom on average, and a compound carries its elements' errors in proportion.", "The states at the Fermi level are averaged over about 0.1 eV.", "A label such as Ni1 counts that element's sites, in the structure's order.", "The formation energy is relative to bcc Nb, antiferromagnetic bcc Cr and ferromagnetic fcc Ni.", "Our list of phases has no other structure of this formula, so none was compared.", "r²SCAN puts the magnetic metals Cr, Fe and Co too low in energy beside many of their compounds, so one that has been made can seem unstable, most of all where that element is among its competing phases. In our tests, the formation energies of CoSb, Co₂P, Zr₂Co, HfCo₂, FeGe, FeSi and Cr₃Si lay about 0.1 to 0.2 eV per atom above measured ones, but those of Pt's alloys with Cr or Fe (CrPt₃, FePt, FePt₃ and Fe₃Pt) lay about as far below.", "r²SCAN can give a metal moments that are too large, or that the real one lacks, and can choose the wrong order."], "structure": {"cell": {"a": 4.125, "b": 5.048, "c": 4.425}, "sites": [["Nb", "1a", 0, 0, 0], ["Cr", "1d", 0.5, 0.5, 0.3108], ["Ni", "1b", 0, 0.5, 0.9907], ["Ni", "1c", 0.5, 0, 0.348], ["Ni", "2g", 0, 0.2567, 0.4941], ["Ni", "2h", 0.5, 0.2593, 0.8164]], "relaxed_in": "r²SCAN", "before_relaxation": {"source": "a guess, made by putting other elements into another crystal's structure, and relaxing or resizing it with learned potentials", "space_group": "Pmm2", "cell": {"a": 4.117, "b": 5.043, "c": 4.428}, "sites": [["Nb", "1a", 0, 0, 0], ["Cr", "1d", 0.5, 0.5, 0.3138], ["Ni", "1b", 0, 0.5, 0.9935], ["Ni", "1c", 0.5, 0, 0.35], ["Ni", "2g", 0, 0.2584, 0.4965], ["Ni", "2h", 0.5, 0.2615, 0.819]]}}, "values": {"formation_energy_eV_per_atom": -0.117, "energy_above_hull_meV_per_atom": 23, "cohesive_energy_eV_per_atom": 4.85, "band_gap_eV": 0.0, "states_at_fermi_level_per_eV_per_atom": 0.69, "unenhanced_sommerfeld_coefficient_mJ_per_K2_per_mol_of_atoms": 1.63, "density_g_per_cm3": 8.96, "volume_Å3_per_atom": 11.52, "magnetic_order": "antiferromagnetic", "kind_of_order_is_decided_in_this_method": true, "net_moment_μB_per_formula_unit": 0.0, "dimensions_of_bonding": 3, "is_polar": true, "nearest_neighbours_Å": {"Ni–Ni": 2.43, "Cr–Ni": 2.5, "Nb–Ni": 2.52}, "neighbours": {"Nb": "12 Ni at 2.52 to 2.59 Å [anticuboctahedron]", "Cr": "12 Ni (4 at 2.50, 6 at 2.53 and 2 at 2.55 Å) [anticuboctahedron]", "Ni1": "2 Cr at 2.50 Å, 8 Ni (4 at 2.51, 2 at 2.52 and 2 at 2.54 Å) and 2 Nb at 2.52 Å [anticuboctahedron]", "Ni2": "8 Ni (2 at 2.45, 4 at 2.52 and 2 at 2.69 Å), 2 Cr at 2.53 Å and 2 Nb at 2.57 Å [anticuboctahedron]", "Ni3": "8 Ni at 2.46 to 2.59 Å, 2 Cr at 2.53 Å and 2 Nb at 2.54 and 2.59 Å [anticuboctahedron]", "Ni4": "8 Ni at 2.43 to 2.69 Å, 2 Cr at 2.50 and 2.55 Å and 2 Nb at 2.57 Å [anticuboctahedron]"}, "shortest_distances_of_other_pairs_Å": {"Nb–Cr": 3.54}, "lowest_mixture_of_other_formulas": [{"formula": "NbNi3", "space_group": "Pmmn", "share_of_atoms": 0.5, "formation_energy_eV_per_atom": -0.281, "structure_is_from": "the Materials Project"}, {"formula": "Ni", "share_of_atoms": 0.375}, {"formula": "Cr", "share_of_atoms": 0.125}], "energy_above_that_mixture_meV_per_atom": 23}, "notes_on_the_results": {"notes": ["The relaxed crystal is itself among the listed phases, one built by analogy with a form of NbMoNi₆."]}, "run_times": {"relaxation_and_ground_state": ["The learned potential PET-OMat, first guess at the structure, which DFT may not use (8 atoms): 10 s on 4 vCPUs (AMD EPYC).", "r²SCAN single point, 6 runs (8 atoms): from 12 s (96 k-points, spin-polarised) to 34 s (504 k-points, spin-polarised, light settings) on 4 vCPUs (AMD EPYC), summing to 2.4 min.", "r²SCAN single point, 9 runs (spin-polarised): from 17 s (8 atoms, 896 k-points) to 46 s (16 atoms, 8×8×8 k-mesh) on 16 vCPUs (AMD EPYC), summing to 3.5 min.", "r²SCAN relaxation, 2 runs (spin-polarised, 5 steps): 20 s (8 atoms, 420 k-points) and 34 s (16 atoms, 6×6×6 k-mesh) on 16 vCPUs (AMD EPYC).", "r²SCAN single point with band energies (16 atoms, 8×8×8 k-mesh, bands at 239 k-points, spin-polarised): 89 s on 16 vCPUs (AMD EPYC).", "Together these used 1.7 vCPU-hours."]}}